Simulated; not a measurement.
{"formula": "Rb2KAlH6", "space_group": "Fm-3m", "property": "orbital make-up of the electronic states", "method": {"name": "r²SCAN, with Löwdin's projections of the states", "program": "our DFT code", "known_error": "In our tests on 61 crystals, our DFT code and VASP agreed within 0.05 eV on a centre and 1 point on a share nine times in ten, but another choice of orbitals often changes a share by 10 to 60% of itself, and typically moves a centre by 0.1 eV, or by 0.3 for an early metal's d and 0.7 for a metal's p."}, "notes": ["Our DFT code projects the states on free atoms' orbitals, made orthogonal by Löwdin's method, and our own script averages over energy, so counts and shares are approximate.", "A shell's centre is the mean energy of the middle 80% of its filled states, over all its element's atoms, and its marks are the means around their 10% and 90% points. Its count includes its share of the bonds, so a formally empty shell has one too.", "Energies are from the valence-band top, and states are counted down to −12 eV, or −17 for Rb 4p, K 3p and Al 3p. A shell may have gaps between its marks, so its centre is a mean and needn't be a level. Weight in a distant band can pull a mark far out, and the centre too.", "The shares of the highest filled and the lowest empty state are means over any states that are degenerate with them. Those within 0.3 eV can differ, since a flatter band nearby can outweigh that state.", "These states are calculated without spin–orbit coupling, which would split Rb 4p.", "The remaining notes are on the crystal's structure and ground state.", "The gap in r²SCAN is typically 20 to 30% too narrow, by our tests."], "caution": "Some of these results are doubtful; see the notes after them.", "structure": {"cell": {"a": 8.617}, "sites": [["Rb", "8c", 0.25, 0.25, 0.25], ["K", "4a", 0, 0, 0], ["Al", "4b", 0.5, 0.5, 0.5], ["H", "24e", 0.2949, 0, 0]], "relaxed_in": "r²SCAN", "starting_structure": "a calculated one from the Alexandria database"}, "values": {"filled_shells": {"Rb 4p": {"electrons_per_atom": 6.0, "centre_eV": -10.51, "lower_mark_eV": -10.6, "upper_mark_eV": -10.4}, "K 3p": {"electrons_per_atom": 6.0, "centre_eV": -13.2, "lower_mark_eV": -13.2, "upper_mark_eV": -13.2}, "Al 3p": {"electrons_per_atom": 2.2, "centre_eV": -2.16, "lower_mark_eV": -3.2, "upper_mark_eV": -2.0}, "H 1s": {"electrons_per_atom": 1.4, "centre_eV": -1.49, "lower_mark_eV": -4.6, "upper_mark_eV": -0.1}}, "shares_within_0.3_eV_of_the_valence_band_top_percent": {"H 1s": 95, "the rest": 5}, "shares_within_0.3_eV_of_the_conduction_band_bottom_percent": {"H 1s": 1, "Al 3p": 1, "the rest": 98}, "shares_of_the_highest_filled_state_percent": {"H 1s": 97, "the rest": 3}, "shares_of_the_lowest_empty_state_percent": {"the rest": 100}}, "ground_state": {"method": "r²SCAN", "program": "our DFT code", "energy_above_hull_meV_per_atom": 0, "magnetic_order": "none"}, "notes_on_the_results": {"notes": ["The highest energy at which Rb 4p holds most of the states is −10.33 eV, and the next band begins 4.50 eV above that. The highest energy at which K 3p holds most of the states is −13.13 eV, and the next band begins 2.35 eV above that.", "The rest of the states lies in shells that aren't named, such as most elements' outer s, or in no orbital, as between the atoms. At the conduction-band bottom it is so large that the named shells are a poor description. Most metals' empty p shells aren't projected on, so their neighbours' counts and shares take in part of that weight."]}, "run_times": {"this_property": ["Our DFT code, r²SCAN single point with density of states (10 atoms, 5×5×5 k-mesh, 11×11×11 k-mesh for the density of states): 4 s on 16 vCPUs (Intel Xeon)."]}}